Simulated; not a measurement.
{"formula": "Tl2U2SnSe6", "space_group": "C2/m", "property": "Bader charges", "method": {"name": "r²SCAN+rVV10, with Bader's analysis of the density", "program": "our DFT code", "known_error": "In our tests on over 100 crystals, our DFT code's and VASP's mean charges of an element differed by 0.01 e in the median, and by about 0.3 e at most, in perchlorates, where our DFT code's match a calculation with all the electrons."}, "notes": ["A Bader charge is not an oxidation state: in a salt it's usually smaller, and in an alloy it also counts how the atoms share the space.", "Our own script averages the atoms' charges, and gives any maximum of the density on a bond between two like atoms of a non-metal or metalloid to those atoms.", "Electrons between the atoms, as in an electride, count as an atom's unless the density has a maximum there.", "The values leave out spin–orbit coupling.", "The remaining notes are on the crystal's structure and ground state.", "A partly filled 5f shell has several states in r²SCAN, and a calculation can end in one that is up to 0.1 eV per atom above the lowest, with another gap and another ranking of the magnetic orders.", "The ground state's moments on uranium are the spins alone, without the orbital moments that spin–orbit coupling brings. The real moments on uranium, and their order, may be quite different, or they may vanish.", "r²SCAN puts the filled 5f levels of uranium too high and the empty ones too low, which can close a gap.", "The ground state's band edges weren't searched for again with spin–orbit coupling, so its gap with that may be too wide. The ground state's two gaps alone don't show whether spin–orbit coupling has inverted the bands.", "r²SCAN+rVV10 can give a metal moments that are too large, or that the real one lacks, and can choose the wrong order."], "caution": "The crystal's structure or ground state is in some doubt; see the notes after the results.", "values": {"mean_charges_e": {"Tl": 0.58, "U": 1.93, "Sn": 0.95, "Se": -1.0}, "mean_basin_volumes_Å3": {"Tl": 32.1, "U": 21.1, "Sn": 23.9, "Se": 34.9}}, "structure": {"cell": {"a": 7.321, "b": 12.577, "c": 7.869, "beta": 106.76}, "sites": [["Tl", "4g", 0, 0.1597, 0], ["U", "4h", 0, 0.3334, 0.5], ["Sn", "2c", 0, 0, 0.5], ["Se", "4i", 0.2877, 0, 0.2942], ["Se", "8j", 0.2414, 0.1756, 0.7087]], "relaxed_in": "r²SCAN+rVV10", "starting_structure": "a calculated one from the Alexandria database"}, "ground_state": {"method": "r²SCAN+rVV10", "program": "our DFT code", "energy_above_hull_meV_per_atom": 18, "magnetic_order": "antiferromagnetic", "kind_of_order_is_decided_in_this_method": false}, "notes_on_the_results": {"notes": ["The basins leave out 2% of the cell, where the density is under 0.001 electrons per bohr³.", "The remaining notes are on the crystal's structure and ground state.", "The magnetic order is undecided, since the lowest states are too close to rank with confidence."]}, "run_times": {"this_property": ["Our DFT code, r²SCAN+rVV10 single point with Bader charges (22 atoms, 147 k-points, spin-polarised): 5.3 min on 16 vCPUs (Intel Xeon)."]}}